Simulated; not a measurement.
{"material": "amorphous As₄₅Ge₁₅Se₄₀", "family": "infrared chalcogenide glasses", "design": {"base": "As", "second": "Ge", "second_percent": 15, "third": "Se", "third_percent": 40, "fourth": null, "fourth_percent": 0}, "nominal_atomic_percent": {"As": 45.0, "Ge": 15.0, "Se": 40.0}, "method": "One cell of this glass, which learned potentials quenched from the melt and DFT then relaxed. One cell's values scatter about the glass's. The melts were cooled under a load, which was chosen to bring six trial glasses near their measured densities. So fast a quench leaves more disorder than a real glass has, and the composition may really crystallise or unmix. VASP then calculated the cells in r²SCAN+rVV10 at one k-point, without spin. A cell counts as relaxed if no force is over 0.15 eV/Å. A learned potential proposes how the ions follow a strain or a field, and directions in which it slides are pinned. That can leave one cell's modulus a fifth too high. The moduli are Voigt's averages, an upper bound. Neighbours are counted within 0.4 Å of the sum of their covalent radii but not across four-membered rings, and their means are over the atoms. The mean bond length averages each kind of bond's median. The formation energy is from the elements' crystals and molecules, whose runs had their own cutoff and k-meshes, with no correction. The electrons' responses are plain r²SCAN's. The spectrum is of independent electrons on a finer mesh, with the empty bands raised by HSE06's shift. Tauc's line is fitted where α is 100,000 to 400,000 per cm. The index is at 1550 nm, from that spectrum alone. The index leaves out the defects' absorption, below the Tauc gap or under 0.25 eV in r²SCAN. A nearly gapless cell's index can be a fifth from the others'.", "check_against_measurements": {"summary": "Against measurements on chalcogenide films and glasses, this method's mean error, and its root-mean-square error in a change, were: density 3% low and 4% (32 cases, and 1 with no value); Young's modulus 14% low and 20% (32 cases); index 7% high and 11% (18 cases); dielectric constant κ 4% high and 24% (8 cases, and 2 with no value); Tauc gap 22% low and 29% (27 cases). Over amorphous materials of all sorts, they were 1% high and 2% for 50 bond lengths, and 1% high and 13% for 53 coordination numbers. Between like materials the Tauc gap did no better than predicting no change. There were too few cases to judge dielectric constant κ. No formation energy or thermal conductivity was compared.", "properties": {"density": {"bar": "met", "least_change_taken_as_resolved": "10%"}, "Young's modulus": {"bar": "missed, with an error in a change of 20%, against a bar of 13% and 44% for predicting no change", "least_change_taken_as_resolved": "22%"}, "refractive index": {"bar": "missed, with an error in a change of 11%, against a bar of 3.5% and 22% for predicting no change", "least_change_taken_as_resolved": "13%"}, "mean bond length": {"bar": "missed, with an error in a change of 2.7% among films, against a bar of 2% and 22% for predicting no change", "least_change_taken_as_resolved": "4%"}, "mean coordination number": {"bar": "missed, with an error in a change of 13% (15% among films), against a bar of 10% and 69% for predicting no change", "least_change_taken_as_resolved": "17%"}}, "failed": {"Tauc gap, between like materials": "an error in a change of 29%, against a bar of 9% and 24% for predicting no change"}}, "atoms_in_the_cell": {"As": 46, "Ge": 15, "Se": 41}, "density_g_per_cm3": 4.506, "youngs_modulus_gpa": 22.782, "mean_coordination": 2.725, "mean_bond_length_angstrom": 2.437, "formation_energy_ev_per_atom": -0.041, "static_dielectric_constant": 11.844, "refractive_index": 3.07, "tauc_gap_ev": 1.266, "bulk_modulus_gpa": 16.846, "shear_modulus_gpa": 8.937, "electronic_dielectric_constant": 8.775, "hse06_gap_between_levels_at_gamma_ev": 1.08, "failures": [], "structure_from_the_learned_potential": {"cubic_cell_side_angstrom": 14.212, "positions_angstrom": {"As": [[6.083, 0.941, 0.763], [8.878, 6.444, 11.658], [6.946, 2.546, 13.24], [0.032, 13.467, 9.52], [12.932, 10.972, 7.021], [2.334, 9.537, 12.677], [8.538, 1.93, 7.844], [6.371, 11.167, 7.919], [0.125, 0.204, 0.694], [2.81, 6.186, 3.266], [10.379, 7.547, 10.034], [5.919, 10.506, 11.568], [1.865, 3.861, 13.762], [10.8, 8.061, 1.163], [8.607, 10.452, 8.759], [9.03, 9.48, 12.834], [7.129, 1.298, 5.9], [3.263, 5.418, 6.596], [8.972, 4.29, 10.385], [10.084, 10.382, 0.641], [4.079, 3.415, 5.383], [1.838, 1.468, 13.113], [4.689, 2.515, 2.068], [10.406, 3.17, 12.045], [8.426, 7.948, 8.579], [10.871, 13.651, 6.972], [1.972, 4.363, 11.35], [4.453, 6.926, 5.021], [6.532, 3.638, 5.383], [5.105, 0.243, 6.773], [8.934, 13.753, 8.513], [5.612, 4.471, 12.554], [5.357, 3.272, 8.901], [13.163, 0.992, 4.408], [6.787, 3.551, 2.882], [0.942, 12.802, 11.737], [10.755, 5.352, 9.012], [0.511, 10.43, 11.076], [12.699, 4.854, 10.408], [8.998, 3.689, 13.967], [11.801, 8.708, 3.344], [4.018, 0.298, 4.591], [3.713, 2.142, 7.442], [0.369, 2.435, 11.322], [7.735, 1.304, 2.55], [10.187, 1.641, 6.004]], "Ge": [[9.845, 7.439, 4.119], [3.706, 8.961, 6.309], [0.687, 10.338, 8.484], [4.016, 11.435, 3.393], [9.549, 0.89, 11.916], [9.819, 1.797, 1.19], [11.815, 4.562, 5.269], [9.548, 10.228, 6.498], [6.313, 10.364, 0.759], [13.615, 7.021, 3.378], [4.158, 4.225, 0.34], [4.104, 3.159, 11.06], [13.545, 7.541, 11.9], [13.225, 3.458, 2.105], [0.401, 12.37, 4.034]], "Se": [[1.775, 8.398, 7.65], [9.7, 14.009, 13.983], [11.602, 8.99, 7.004], [5.492, 8.921, 7.901], [12.909, 2.082, 0.179], [9.923, 12.252, 5.259], [13.81, 5.835, 5.435], [4.252, 6.413, 1.311], [8.978, 6.737, 2.036], [1.469, 8.188, 3.115], [7.012, 8.47, 13.775], [7.005, 7.365, 10.435], [7.199, 1.077, 11.374], [8.265, 9.011, 4.9], [11.138, 3.416, 3.208], [12.094, 5.783, 12.572], [12.146, 2.831, 6.882], [5.014, 11.732, 13.472], [3.76, 8.737, 11.11], [5.604, 13.193, 3.352], [12.774, 13.293, 2.759], [5.445, 12.217, 9.904], [8.295, 11.5, 11.922], [13.235, 13.168, 13.157], [3.558, 11.27, 5.694], [0.653, 2.375, 3.424], [13.806, 5.625, 1.44], [12.596, 9.749, 11.821], [3.893, 0.942, 12.034], [9.855, 5.789, 5.836], [1.969, 12.061, 2.277], [1.972, 12.345, 8.539], [13.973, 6.78, 9.68], [0.001, 10.306, 5.105], [4.76, 5.562, 8.49], [10.672, 13.969, 10.175], [1.115, 7.564, 13.42], [1.05, 1.424, 9.286], [4.86, 9.453, 2.435], [0.59, 14.025, 5.733], [8.232, 11.287, 1.839]]}}, "structure_relaxed_by_dft": {"cubic_cell_side_angstrom": 14.202, "positions_angstrom": {"As": [[5.901, 0.973, 0.74], [8.916, 6.503, 11.644], [6.822, 2.596, 13.22], [0.218, 13.426, 9.617], [12.967, 11.089, 7.001], [2.613, 8.871, 12.456], [8.617, 2.14, 8.004], [6.387, 11.182, 7.924], [14.09, 0.009, 0.806], [2.822, 6.205, 3.33], [10.374, 7.458, 9.874], [5.959, 10.728, 11.579], [1.813, 3.988, 13.758], [10.886, 8.071, 1.167], [8.665, 10.462, 8.668], [8.996, 9.373, 12.92], [7.328, 1.64, 5.899], [3.45, 5.474, 6.761], [8.817, 4.301, 10.411], [10.043, 10.399, 0.683], [4.122, 3.531, 5.376], [1.942, 1.538, 13.289], [4.553, 2.567, 2.07], [10.305, 3.183, 12.045], [8.33, 7.952, 8.507], [10.759, 13.698, 6.982], [1.884, 4.413, 11.322], [4.492, 7.017, 5.079], [6.574, 3.909, 5.266], [5.342, 0.349, 6.563], [8.81, 13.878, 8.548], [5.582, 4.608, 12.501], [5.43, 3.147, 8.944], [13.05, 1.19, 4.734], [6.698, 3.624, 2.747], [1.044, 12.635, 11.83], [10.636, 5.179, 8.951], [0.637, 10.267, 11.018], [12.566, 4.699, 10.405], [8.897, 3.737, 13.946], [11.816, 8.741, 3.378], [4.279, 0.558, 4.371], [3.816, 2.099, 7.349], [0.441, 2.343, 11.411], [7.557, 1.309, 2.556], [10.178, 1.78, 6.111]], "Ge": [[9.941, 7.364, 4.174], [3.668, 9.003, 6.382], [0.694, 10.36, 8.465], [3.938, 11.43, 3.385], [9.534, 0.878, 11.94], [9.489, 1.811, 1.139], [12.074, 4.565, 4.944], [9.564, 10.271, 6.398], [6.267, 10.409, 0.822], [13.642, 7.052, 3.47], [4.134, 4.32, 0.302], [4.062, 3.281, 11.023], [13.468, 7.47, 11.881], [12.924, 3.349, 2.057], [0.282, 12.494, 3.958]], "Se": [[1.662, 8.375, 7.56], [9.891, 14.033, 14.047], [11.627, 9.098, 6.977], [5.161, 9.133, 8.274], [12.923, 2.02, 0.053], [9.89, 12.329, 5.191], [13.966, 6.024, 5.557], [4.407, 6.393, 1.492], [9.192, 6.606, 2.046], [1.49, 8.187, 2.945], [6.941, 8.506, 13.808], [7.032, 7.518, 10.492], [7.19, 0.99, 11.465], [8.281, 8.911, 4.925], [10.793, 2.795, 2.931], [11.962, 5.749, 12.533], [12.474, 2.745, 6.714], [5.08, 11.89, 13.557], [3.61, 7.405, 11.122], [5.584, 13.108, 3.219], [12.627, 13.16, 2.568], [5.617, 12.432, 9.867], [8.261, 11.383, 11.838], [13.203, 12.998, 13.067], [3.596, 11.275, 5.716], [0.424, 2.479, 3.474], [13.391, 5.596, 1.529], [12.624, 9.708, 11.641], [3.944, 1.1, 12.072], [10.091, 5.754, 5.885], [1.925, 12.119, 2.283], [2.076, 12.308, 8.539], [13.92, 6.626, 9.7], [0.053, 10.434, 5.089], [5.314, 5.471, 8.311], [10.607, 13.918, 10.176], [0.868, 7.577, 13.593], [1.325, 1.351, 9.425], [4.705, 9.444, 2.363], [0.563, 14.058, 5.761], [8.203, 11.286, 1.923]]}}, "run_times": ["melt and quench on a learned NEP in LAMMPS, and an anneal on PET-MAD-S 1.6, 6 runs (98 to 102 atoms): 1,048 to 1,536 s each on 4 vCPUs (AMD EPYC).", "r²SCAN+rVV10 relaxation in VASP, 6 runs (98 to 102 atoms): 406 to 5,325 s each on 16 vCPUs (AMD EPYC, Intel Xeon).", "r²SCAN response to a field in VASP, 4 runs (98 to 102 atoms): 1,101 to 2,363 s each on 16 vCPUs (AMD EPYC, Intel Xeon).", "r²SCAN+rVV10 force constants in VASP, 4 runs (98 to 102 atoms): 453 to 877 s each on 16 vCPUs (AMD EPYC).", "r²SCAN+rVV10 elastic constants in VASP, 6 runs (98 to 102 atoms): 845 to 1,215 s each on 16 vCPUs (AMD EPYC, Intel Xeon).", "HSE06 levels in VASP, 4 runs (98 to 102 atoms): 141 to 277 s each on 16 vCPUs (AMD EPYC, Intel Xeon).", "r²SCAN optical spectrum in VASP, 4 runs (98 to 102 atoms): 342 to 620 s each on 16 vCPUs (AMD EPYC, Intel Xeon)."]}